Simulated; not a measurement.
{"formula": "MnC6N2H4Cl2", "space_group": "P2_1/c", "property": "a calculation that gave no result", "of": {"calculation": "magnetocrystalline anisotropy", "settings": {"functional": "r2SCAN", "self-consistent": false}}, "method": {"name": "magnetocrystalline anisotropy, for the crystal as relaxed in r²SCAN+rVV10", "program": "dft"}, "notes": ["The remaining notes are on the crystal's structure and ground state.", "Without a U, the gap in r²SCAN+rVV10 of a compound with moments on an open d shell can be several times too narrow.", "r²SCAN+rVV10 can choose the wrong magnetic order, or give one to a crystal that really has none."], "structure": {"cell": {"a": 3.621, "b": 14.496, "c": 16.369, "beta": 92.72}, "sites": [["Mn", "4e", 0.2423, 0.1132, 0.4773], ["C", "4e", 0.217, 0.2077, 0.8749], ["C", "4e", 0.2399, 0.0513, 0.8207], ["C", "4e", 0.2544, 0.1484, 0.8086], ["C", "4e", 0.2715, 0.1652, 0.2917], ["C", "4e", 0.3072, 0.1858, 0.7312], ["C", "4e", 0.3136, 0.2194, 0.223], ["N", "4e", 0.2272, 0.5276, 0.3306], ["N", "4e", 0.2278, 0.2008, 0.3663], ["H", "4e", 0.1796, 0.1813, 0.9359], ["H", "4e", 0.2745, 0.0907, 0.2874], ["H", "4e", 0.3407, 0.1409, 0.6792], ["H", "4e", 0.352, 0.187, 0.1645], ["Cl", "4e", 0.2434, 0.7029, 0.9586], ["Cl", "4e", 0.266, 0.5103, 0.0901]], "relaxed_in": "r²SCAN+rVV10", "starting_structure": "a measured one from the Crystallography Open Database"}, "ground_state": {"method": "r²SCAN+rVV10", "program": "dft", "energy_above_hull_meV_per_atom": 253, "magnetic_order": "antiferromagnetic"}, "notes_on_the_results": {"notes": ["The anisotropy is not settled, since the spins' response to spin–orbit coupling comes out unstable. An unstable response may be the method's fault, or the calculated collinear order may be no minimum.", "The remaining notes are on the crystal's structure and ground state.", "The crystal's relaxation began in space group Pnma with 60 atoms in the primitive cell, and didn't keep that symmetry."]}, "run_times": {"this_calculation": ["r²SCAN single point with force-theorem magnetic anisotropy, stopped by an error, 3 runs (120 atoms, 6 k-points, spin-polarised): 6.7 to 11 min each on 16 vCPUs (AMD EPYC), summing to 24 min."]}}